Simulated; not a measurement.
{"formula": "MgSnO3", "space_group": "I4/mcm", "property": "surface energy and band edges", "of": {"face": "(2 1 1)", "termination": "half a plane of Sn, with MgO at 0.59 Å beneath it as cut"}, "method": {"name": "r²SCAN on a slab", "program": "dft"}, "notes": ["The cut leaves half of one plane on each side, and a face that ends in a whole plane can have very different values.", "The cut breaks 9.9 Sn–O (1.95 to 2.06 Å) and 4.0 Mg–O (2.32 Å) bonds per nm², besides 11.9 Mg–O (2.75 Å) contacts, for the two new faces together.", "The slab is bare and stoichiometric. A learned potential (PET-OMat) chose its cut and starting positions, from which r²SCAN relaxed it, with its middle held.", "The values leave out spin–orbit coupling.", "The remaining notes are on the crystal's structure and ground state.", "The gap of an oxide of Zn, Cd, In or tetravalent Sn in r²SCAN is often half the real one."], "caution": "Some of these results are doubtful; see the notes after them.", "structure": {"cell": {"a": 5.491, "c": 7.815}, "sites": [["Mg", "4b", 0, 0.5, 0.25], ["Sn", "4c", 0, 0, 0], ["O", "4a", 0, 0, 0.25], ["O", "8h", 0.1615, 0.6615, 0]], "relaxed_in": "r²SCAN", "starting_structure": "a guess, made by putting other elements into another crystal's structure, and relaxing or resizing it with learned potentials", "slab": {"atoms": 100, "thickness_A": 11.7, "surface_cell": {"a": 5.51, "b": 18.26, "gamma": 89.7}}}, "values": {"surface_energy_J_per_m2": null, "ionisation_energy_eV": null, "electron_affinity_eV": null}, "ground_state": {"method": "r²SCAN", "program": "dft", "energy_above_hull_meV_per_atom": 369, "magnetic_order": "none"}, "notes_on_the_results": {"notes": ["More than 3.5 Å below the face, neighbouring atoms move 0.8 Å against each other as the slab relaxes, so it may no longer be a piece of this crystal. So its figures are unreliable, and none is given as a value.", "The remaining notes are on the crystal's structure and ground state.", "Another structure of this formula, one from the Materials Project in space group R-3, lies 360 meV per atom below the crystal."], "on_the_method": {"known_error": "None applies, since it gives no value."}}, "run_times": {"this_property": ["The learned potential PET-OMat, first guess at the structure, which DFT may not use (10 atoms): 11 s on 4 vCPUs (AMD EPYC).", "The learned potential PET-OMat, screening and relaxations of candidate slabs, 3 runs (at most 128 atoms): from 2.1 min (1 face) to 11 min (12 faces) on 16 vCPUs (AMD EPYC), summing to 17 min.", "r²SCAN relaxation in a fixed cell, 7 runs (cell with vacuum): from 24 s (40 atoms, 9 k-points, 6 steps) to 2.3 min (160 atoms, 4 k-points, 11 steps) on 16 vCPUs (AMD EPYC), summing to 6.9 min.", "r²SCAN single point, 13 runs: from 8 s (20 atoms, 88 k-points) to 6.5 min (100 atoms, 60 k-points, cell with vacuum) on 16 vCPUs (AMD EPYC), summing to 16 min.", "r²SCAN single point, 6 runs: from 7 s (10 atoms, 108 k-points) to 83 s (10 atoms, 1,500 k-points) on 4 vCPUs (AMD EPYC), summing to 2.9 min.", "r²SCAN single point with band energies, 3 runs (cell with vacuum): from 46 s (60 atoms, 12 k-points, bands at 29 k-points) to 2.8 min (160 atoms, 6 k-points, bands at 14 k-points) on 16 vCPUs (AMD EPYC), summing to 5.3 min.", "r²SCAN single point with band energies (10 atoms, 75 k-points, bands at 1 k-point): 9 s on 4 vCPUs (AMD EPYC).", "HSE06 single point with band energies (10 atoms, 75 k-points, bands at 1 k-point): 10 s on 16 vCPUs (AMD EPYC).", "Together these used 12 vCPU-hours.", "These runs were for 6 cuts of its faces together."]}}